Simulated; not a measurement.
{"formula": "NaYCu2Sb2", "space_group": "P-3m1", "property": "electric field gradients and quadrupole couplings", "method": {"name": "r²SCAN", "program": "dft", "known_error": "In our tests on 74 crystals, 83 quadrupole couplings of various elements lay typically 10% from the measured ones, and within 25% four times in five, though small ones can be far off."}, "notes": ["The gradients are for atoms at rest. Vzz is the tensor's principal value of largest size. A coupling is the size of eQVzz/h, for the isotope's tabulated quadrupole moment Q (Stone, IAEA, INDC(NDS)-0833, 2021).", "Spin–orbit coupling is left out, which can move the gradients at and beside Sb. In our tests it moved some heavy elements' by next to nothing, and Bi's in Bi₂Se₃ by over half."], "caution": "Some of these results are doubtful; see the notes after them.", "structure": {"cell": {"a": 4.391, "c": 8.289}, "sites": [["Na", "1a", 0, 0, 0], ["Y", "1b", 0, 0, 0.5], ["Cu", "2d", "1/3", "2/3", 0.2819], ["Sb", "2d", "1/3", "2/3", 0.7375]], "relaxed_in": "r²SCAN", "starting_structure": "a calculated one from the Open Quantum Materials Database"}, "values": {"sites": {"Na": {"Vzz_1e21_V_per_m2": -0.09, "asymmetry": 0.0, "isotope": "23Na", "quadrupole_coupling_size_MHz": 0.236, "highest_NQR_line_MHz": 0.118}, "Y": {"Vzz_1e21_V_per_m2": 0.38, "asymmetry": 0.0}, "Cu": {"Vzz_1e21_V_per_m2": 5.51, "asymmetry": 0.0, "Vzz_axis": "along c", "isotope": "63Cu", "quadrupole_coupling_size_MHz": 29.3, "highest_NQR_line_MHz": 14.7}, "Sb": {"Vzz_1e21_V_per_m2": -6.74, "asymmetry": 0.0, "isotope": "121Sb", "quadrupole_coupling_size_MHz": 88.5, "highest_NQR_line_MHz": 26.5}}}, "ground_state": {"method": "r²SCAN", "program": "dft", "energy_above_hull_meV_per_atom": 1, "magnetic_order": "none"}, "notes_on_the_results": {"notes": ["By Löwdin's projections, Cu's d orbitals hold 9.79 electrons, and dxy + dx²−y² − (dxz + dyz)/2 − dz² is −0.06, with z along the axis of Vzz. These counts move charge from anions to cations, so they compare only between sites with like neighbours, and to about 0.03 electron. A positive imbalance makes Vzz more positive, but uneven p orbitals, which aren't counted, often outweigh it.", "At Na, Y and Sb, a coarser mesh of k-points may change the gradient by up to a quarter, or by 0.04 × 10²¹ V/m² where it is small."]}, "run_times": {"this_property": ["r²SCAN single point with electric field gradients (6 atoms, 3,630 k-points): 15 s on 16 vCPUs (Intel Xeon).", "r²SCAN single point with electric field gradients (6 atoms, 1,800 k-points): 40 s on 4 vCPUs (Intel Xeon).", "r²SCAN single point (6 atoms, 726 k-points): 26 s on 4 vCPUs (Intel Xeon).", "Together these used 8.4 vCPU-minutes."]}}